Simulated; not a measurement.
{"formula": "Er4OsBr4", "space_group": "C2/c", "property": "electric field gradients and quadrupole couplings", "method": {"name": "r²SCAN+rVV10", "program": "our DFT code", "known_error": "These runs use's own PAW data, which differ from the ground state's."}, "notes": ["The gradients are for atoms at rest. Vzz is the tensor's principal value of largest size. A coupling is the size of eQVzz/h, for the isotope's tabulated quadrupole moment Q (Stone, IAEA, INDC(NDS)-0833, 2021). A site's number counts its element's sites in the structure's order.", "Spin–orbit coupling is left out, which can move the gradients at and beside Os. In our tests it moved some heavy elements' by next to nothing, and Bi's in Bi₂Se₃ by over half.", "We haven't compared a gradient at Os with measurement, so the known error doesn't cover it.", "Any hyperfine field from the 4f moments of Er is left out.", "The remaining notes are on the crystal's structure and ground state.", "Er is calculated as trivalent, with its 4f electrons held in the core, so their moment and levels are left out. Its PAW file is pslibrary's, regenerated with an added f projector that was set by agreement with VASP.", "With spin–orbit coupling a gap in r²SCAN+rVV10 is usually too narrow, so it needn't be nearer the real one than the gap without.", "The ground state's values with spin–orbit coupling are our DFT code's without it, plus the changes that VASP finds in r²SCAN, since our DFT code can't add it with our PAW files that hold 4f electrons in the core."], "caution": "The crystal's structure or ground state is in some doubt; see the notes after the results.", "structure": {"cell": {"a": 12.355, "b": 12.25, "c": 6.475, "beta": 90.95}, "sites": [["Er", "8f", 0.0762, 0.1753, 0.49], ["Er", "8f", 0.1743, 0.0761, 0.0102], ["Os", "4e", 0, 0.9942, 0.25], ["Br", "8f", 0.1184, 0.3045, 0.0938], ["Br", "8f", 0.1926, 0.3884, 0.5956]], "relaxed_in": "r²SCAN+rVV10", "starting_structure": "a calculated one from the Materials Project"}, "values": {"sites": {"Er1": {"Vzz_1e21_V_per_m2": null}, "Er2": {"Vzz_1e21_V_per_m2": null}, "Os": {"Vzz_1e21_V_per_m2": 19.2, "asymmetry": 0.02, "Vzz_axis": "along c", "isotope": "189Os", "quadrupole_coupling_size_MHz": 399, "highest_NQR_line_MHz": 200}, "Br1": {"Vzz_1e21_V_per_m2": 9.71, "asymmetry": 0.47, "isotope": "79Br", "quadrupole_coupling_size_MHz": 72.5, "highest_NQR_line_MHz": 37.6}, "Br2": {"Vzz_1e21_V_per_m2": 8.44, "asymmetry": 0.61, "isotope": "79Br", "quadrupole_coupling_size_MHz": 63.0, "highest_NQR_line_MHz": 33.4}}}, "ground_state": {"method": "r²SCAN+rVV10", "program": "our DFT code", "energy_above_hull_meV_per_atom": 0, "magnetic_order_without_4f_moments": "none"}, "notes_on_the_results": {"notes": ["In 10²¹ V/m², Vzz comes out as +17.1 (asymmetry 0.47) at Er1 and +15.1 (asymmetry 0.41) at Er2. That isn't given as a value, since the 4f electrons are frozen as a round shell, which leaves out their own gradient.", "By Löwdin's projections in our DFT code, Os's d orbitals hold 6.96 electrons, and dxy + dx²−y² − (dxz + dyz)/2 − dz² is +0.03, with z along the axis of Vzz. These counts move charge from anions to cations, so they compare only between sites with like neighbours, and to about 0.03 electron. A positive imbalance makes Vzz more positive, but uneven p orbitals, which aren't counted, often outweigh it.", "The remaining notes are on the crystal's structure and ground state.", "The ground state's band edges weren't searched for again with spin–orbit coupling, so its gap with that may be too wide.", "At its size, the gap in r²SCAN+rVV10 is typically 20 to 40% too narrow, by our tests, and can be under half the real one."]}, "run_times": {"this_property": ["Our DFT code, r²SCAN+rVV10 single point with electric field gradients (18 atoms, 72 k-points): 54 s on 4 vCPUs (Intel Xeon).", "Our DFT code, r²SCAN+rVV10 single point (18 atoms, 72 k-points): 21 s on 16 vCPUs (Intel Xeon).", "Together these used 9.2 vCPU-minutes."]}}